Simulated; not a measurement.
{"formula": "PaTiCl6", "space_group": "C2/m", "property": "effective masses", "method": {"name": "r²SCAN+U+rVV10 without spin–orbit coupling or phonons, as the bare bands' conductivity masses, averaged over each edge's carriers at 300 K", "program": "The DFT code and BoltzTraP2 26.3.1"}, "notes": ["A carrier's mass is the harmonic mean over directions.", "The distance to the next band is the least at one k-point, among the states within 0.1 eV of the edge.", "A density-of-states mass is that of one band with both spins which would hold as many carriers.", "The moments are held in their order, which a real crystal may have lost at 300 K. Another order, even of nearly the same energy, can halve or double a heavy mass.", "Values are capped at 50 mₑ. A heavier mass is only rough, and the interpolation's noise can make it far too light.", "These masses can depend strongly on the U, and with the same U two codes differed by a quarter in one of our tests. Real carriers in such a crystal may hop as small polarons, which are left out.", "In reality an actinide's 5f bands are much changed by spin–orbit coupling and by correlation, which are left out, so the figures for any edge that is made of them are only a rough guide.", "Coordinates of k are in the reciprocal axes of the conventional cell.", "The remaining notes are on the crystal's structure and ground state.", "Few compounds of Pa have been made, so a missing competing phase is likelier than usual.", "A partly filled 5f shell has several states in r²SCAN, and a calculation can end in one that is up to 0.1 eV per atom above the lowest, with another gap and another ranking of the magnetic orders.", "r²SCAN puts the filled 5f levels of protactinium too high and the empty ones too low, so the real gap may be much wider than r²SCAN's, as it was by 1.5 to 2 eV in our tests of three dioxides.", "With spin–orbit coupling a gap in r²SCAN+U+rVV10 is usually too narrow, so it needn't be nearer the real one than the gap without.", "r²SCAN+U+rVV10 can choose the wrong magnetic order, or give one to a crystal that really has none."], "caution": "Some of these results are doubtful; see the notes after them.", "structure": {"cell": {"a": 6.427, "b": 11.002, "c": 6.419, "beta": 107.82}, "sites": [["Pa", "2a", 0, 0, 0], ["Ti", "2d", 0, 0.5, 0.5], ["Cl", "4i", 0.2527, 0, 0.7426], ["Cl", "8j", 0.237, 0.3376, 0.741]], "relaxed_in": "r²SCAN+U+rVV10 (U = 1.4 eV on Ti)", "starting_structure": "a calculated one from the Alexandria database"}, "values": {"electron_mass_mₑ": 4.3, "electron_masses_by_direction_mₑ": {"along [10−1]": 1.6, "along b": 41, "along [101]": 44}, "electron_mass_within_layers_mₑ": 3.0, "electron_density_of_states_mass_mₑ": 7.5, "effective_density_of_conduction_states_at_300_K_per_cm3": 5.1e+20, "conduction_bottom_at": "zone-boundary point k = (0, 0, 0.5)", "distance_to_the_next_conduction_band_of_its_spin_eV": 0.02, "distance_to_the_conduction_bottom_of_the_other_spin_eV": 0.47, "hole_mass_mₑ": 33, "hole_masses_by_direction_mₑ": {"along [101]": 11, "along b": "over 50", "along [10−1]": "over 50"}, "hole_mass_within_layers_mₑ": 22, "hole_density_of_states_mass_mₑ": 17, "effective_density_of_valence_states_at_300_K_per_cm3": 1.8e+21, "valence_top_at": "zone-boundary point k = (0, 1, 0.5)", "distance_to_the_next_valence_band_of_its_spin_eV": 0.32, "distance_to_the_valence_top_of_the_other_spin_eV": 2.97}, "ground_state": {"method": "r²SCAN+U+rVV10", "program": "dft", "energy_above_hull_meV_per_atom": 33, "magnetic_order": "ferromagnetic", "kind_of_order_is_decided_in_this_method": false}, "notes_on_the_results": {"notes": ["The valence band comes within 0.02 eV of its top at the zone-boundary point k = (0, 0, 0.5) too.", "Holes, whose edge lies at the zone-boundary point k = (0, 1, 0.5): 11.1 mₑ along [101], 690 along b and 1200 along [10−1], with a harmonic mean of 32.5. Within the layers the mass runs from 11.1 mₑ along [101] to 1200 along [10−1], with a harmonic mean of 22.0, or 18.2 with the heavier counted as 50. Their band comes within 0.02 eV of that edge at the zone-boundary point k = (0, 0, 0.5), where the gap counts as direct. Their density-of-states mass, that of one band with both spins which would hold as many carriers as all their valleys do, is 17.3 mₑ. At the edge's own wavevector, the next band of its spin lies 0.50 eV lower. Among the states within 0.1 eV of the edge, that vertical distance falls to about 0.32 eV. The other spin's edge lies about 2.97 eV lower.", "HSE06 puts the conduction bottom at zone-boundary point k = (0.5, 0.5, −0.5), so the electrons' masses may differ from these.", "HSE06 puts the valence top at zone-boundary point k = (0, 0, 0.5), so the holes' masses may differ from these.", "The gap of these bands, 1.12 eV, is well under HSE06's, 2.25, so their edges may be other states than the real ones, or have other shapes.", "The remaining notes are on the crystal's structure and ground state.", "The ground state's moments on protactinium are the spins alone, without the orbital moments that spin–orbit coupling brings. The real moments on protactinium, and their order, may be quite different, or they may vanish.", "The magnetic order is undecided, since the lowest states are too close to rank with confidence."], "on_the_method": {"known_error": "We have no test on magnets or on bands as narrow as its electrons' and holes', whose masses depend strongly on the functional and the U, and whose real carriers often hop as small polarons."}}, "run_times": {"this_property": ["r²SCAN+U+rVV10 single point with band energies, 5 runs (8 atoms, 192 k-points, spin-polarised): from 22 s (bands at 77 k-points) to 58 s (bands at 320 k-points) on 16 vCPUs, summing to 3.4 min.", "BoltzTraP2, band interpolation and Boltzmann transport (8 atoms, 9 bands, 603 irreducible k-points): 8 s on 4 vCPUs (Intel Xeon).", "Together these used 54 vCPU-minutes."]}}